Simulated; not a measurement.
{"formula": "Ba2B4Se13", "space_group": "P2_1/c", "property": "point defect", "of": {"defect": "F on Se's site", "site": ["Se", "4e", 0.4552, 0.2255, 0.9426]}, "method": {"name": "r²SCAN supercell at one k-point, searched from several starting structures in PBEsol, corrected for its size, and set against HSE06's band edges", "program": "VASP 6.6.1, with our DFT code for the band edges and the permittivity, and pydefect 0.10.1 for the correction", "known_error": "Twenty donors' levels were 0.15 eV from measured ones on average, but the seven deeper than 0.1 eV were 0.4 off and the worst 1.4, and localised holes were up to 0.8 eV too deep; formation energies were 0.5 eV off for Schottky and Frenkel pairs, nearly all in halides, and a like calculation of neutral oxygen vacancies was 0.8 eV off."}, "notes": ["Charges from +1 to −1 were calculated, in a supercell of 76 atoms whose images lie 11.8 Å apart. There, at one mean-value k-point, away from Γ, VASP relaxed 13 defect structures with PBEsol, and then, with r²SCAN, the best at each charge that the defect held. A relaxation stops, often at its first step in the second functional, once it is predicted to gain under 4 meV more in the first or 8 meV in the second, and that gain is counted. One that runs out of steps may have up to 50 meV left. The size correction (after Kumagai and Oba) uses a static permittivity of 8.4 to 11.1 by axis. Of three sites it is on the one that is lowest at a charge of +1, by 0.61 and 0.77 eV in PBEsol. Its other charges were started only there, and on another site its levels may differ. Of the 13 sites that Se has, only three were calculated.", "The remaining notes are on the crystal's structure and ground state.", "The gap in r²SCAN is typically 20 to 30% too narrow, by our tests."], "caution": "Some of these results are doubtful; see the notes after them.", "values": {"host_band_gap_eV": 2.25, "stable_charges": [1, 0, -1], "transition_levels": [{"charges": "+1/0", "above_valence_band_eV": null, "below_conduction_band_eV": null}, {"charges": "0/-1", "above_valence_band_eV": 0.9, "below_conduction_band_eV": 1.35, "kind": "hole localised at the defect"}], "formation_energy_with_fermi_level_at_valence_band_top_eV": {"+1": 0.63, "0": 1.09, "-1": 1.99}, "formation_energy_with_fermi_level_in_mid_gap_eV": 0.87, "growth_for_these_energies": {"favours_the_defect": "most", "chemical_potentials_from_elements_at_0_K_eV": {"F": -4.11, "Se": -0.11}, "in_equilibrium_with": ["solid Ba(BF₄)₂ from the Materials Project", "solid BaB₂Se₄ (structure by analogy)"]}, "unpaired_electrons": {"+1": 0, "0": 1, "-1": 0}, "capture_of_a_carrier": {"charge_before": 0, "captures": "electron", "zero_phonon_line_eV": 1.35, "relaxation_energy_eV": 0.63, "mean_phonon_energy_meV": 27, "huang_rhys_factor": 23.0, "classical_barrier_to_nonradiative_capture_eV": 0.21, "emission_peak_if_radiative_eV": 0.72, "emission_width_at_300_K_eV": 0.44}}, "structure": {"cell": {"a": 12.89, "b": 11.791, "c": 13.103, "beta": 103.54}, "sites": [["Ba", "4e", 0.1028, 0.1008, 0.2197], ["Ba", "4e", 0.3624, 0.5909, 0.1081], ["B", "4e", 0.0299, 0.726, 0.0876], ["B", "4e", 0.2167, 0.2204, 0.52], ["B", "4e", 0.2368, 0.7314, 0.2948], ["B", "4e", 0.4842, 0.7269, 0.3993], ["Se", "4e", 0.0395, 0.1501, 0.8381], ["Se", "4e", 0.0864, 0.1153, 0.4878], ["Se", "4e", 0.1026, 0.6823, 0.4905], ["Se", "4e", 0.1323, 0.6254, 0.1951], ["Se", "4e", 0.1655, 0.6734, 0.8915], ["Se", "4e", 0.1849, 0.1131, 0.9844], ["Se", "4e", 0.2821, 0.2061, 0.6777], ["Se", "4e", 0.2976, 0.6422, 0.7144], ["Se", "4e", 0.3107, 0.1433, 0.433], ["Se", "4e", 0.3543, 0.621, 0.3706], ["Se", "4e", 0.419, 0.1545, 0.1857], ["Se", "4e", 0.4415, 0.6087, 0.8637], ["Se", "4e", 0.4552, 0.2255, 0.9426]], "relaxed_in": "r²SCAN", "starting_structure": "a measured one from the Crystallography Open Database"}, "ground_state": {"method": "r²SCAN", "program": "our DFT code", "energy_above_hull_meV_per_atom": 0, "magnetic_order": "none"}, "notes_on_the_results": {"notes": ["Aligned by the mean electrostatic potential, HSE06's valence-band top lies 0.35 eV below r²SCAN's, and its conduction-band bottom 0.29 eV above r²SCAN's, whose gap is 1.61 eV with the supercell's settings. Unless it is said below, a deep level stays put while those edges move, so its depth changes by that edge's shift.", "The level (+1/0) isn't settled, since if the localised hole comes out too deep, it comes out too near the valence band. The crossing (+1/−1) doesn't depend on that, and lies 0.68 eV above the valence-band top. At the level (0/−1) the hole is localised on a pair of Se that were 3.30 Å apart. Its energy is taken from the orbital that it empties, in the distorted cell with that orbital filled, since r²SCAN would spread it out, and moves with the valence-band top from r²SCAN to HSE06.", "At a charge of +1, it has 1 B at 1.41 Å, where Se had 1 B at 2.04 Å and 1 Se at 2.40 Å (of which 1 Se is now 3.53 Å away), and lies 0.5 Å off the site, and one Se atom has moved 1.1 Å away from the defect's site. At a charge of −1, it has 1 B at 1.41 Å, where Se had 1 B at 2.04 Å and 1 Se at 2.40 Å (of which 1 Se is now 3.11 Å away), and lies 0.7 Å off the site. At a charge of 0 the defect has the localised hole. It is shared by two Se, which close from 3.30 to 3.04 Å and hold 48% and 30% of its orbital.", "At a charge of 0 the defect can capture an electron from the conduction-band bottom, which frees 1.35 eV. The atoms then move, by 7.3 amu^½ Å in mass-weighted distance, and give 0.63 eV to phonons, so the emission peaks at 0.72 eV. Of that relaxation, 0.12 eV is the correction for the cell's size, mostly for the ions' polarisation beyond it. The motion and its forces are only those within the cell. By the forces that set off that motion, the phonons' mean energy is 27 meV, and so the Huang–Rhys factor is 23. That makes the band 0.31 eV wide at half its height in the cold, and 0.44 eV at 300 K. The two states' parabolas cross 0.21 eV up, which is the classical barrier to capture without light. Any error in HSE06's gap passes into these energies. Stiff modes rule the phonons' mean energy, so the Huang–Rhys factor is a lower bound. The electron is taken from its band's edge, though by this method it first traps itself in this crystal, by 0.65 eV, which would lower the zero-phonon line by as much. In our tests in GaN, this method's emission peaks were 0.15 to 0.9 eV too low.", "Whether the perfect crystal traps a hole as deeply isn't known.", "These numbers aren't settled, and are only for information. Counted from the valence-band top, the runs put the level (+1/0) at 0.47 eV.", "F₂ is taken as no richer than at 1000 K and 1 bar, and all else is at 0 K. With the Fermi level less than 0.26 eV below the conduction-band bottom its energy is below zero, so it would form until it had pushed the Fermi level back.", "The charge 0 is stable by only 0.22 eV, which is within this method's error, so it may not be stable at all. Only the nearest neighbours are listed, so longer bonds may be left out."]}, "run_times": {"this_property": ["Our DFT code, r²SCAN single point (76 atoms, 6 k-points): 21 s on 16 vCPUs (AMD EPYC).", "Our DFT code, HSE06 single point with band energies (76 atoms, 2 k-points, bands at 1 k-point): 45 min on 32 vCPUs (AMD EPYC).", "Our DFT code, r²SCAN single point with band energies (76 atoms, 12 k-points, bands at 4 k-points): 39 s on 16 vCPUs (AMD EPYC).", "Our DFT code, r²SCAN DFPT Γ-point phonons, permittivity and Born charges with their ground state (76 atoms, 8 k-points, further k-points of its own for the field's response): 32 min on 16 vCPUs (AMD EPYC).", "pydefect, finite-size charge corrections, 28 runs: 2 to 4 s each on 4 vCPUs (Intel Xeon), summing to 67 s.", "Its runs, timed or not, include those on the perfect crystal, and any on an element, but not those behind its hull of competing phases."]}}